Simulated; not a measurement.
{"formula": "CsTiF4", "space_group": "P4/nmm", "property": "magnetic ground state among collinear orders", "method": {"name": "r²SCAN+U (U = 1.4 eV on Ti)", "program": "dft", "known_error": "On oxides and halides with a U in our tests, it told rightly whether a magnet has a net moment or is an antiferromagnet in 158 of 184, missed measured ordered moments by 0.3 μB on average, and gave an order to 10 of 11 that really have none. Its competing phases and elements may have used one too. Put on one zero, their energies agreed within 0.13 meV per atom in nine of ten, but about one magnetic run in fifty ended in another state."}, "notes": ["The moments are spins alone, and a site's is that within a sphere whose radius is about 0.4 of its atom's shortest bond.", "In our tests on five chlorides and bromides, the gap in r²SCAN with a U was up to 1.5 eV too narrow. We have tested no fluoride, whose gap may be several eV too narrow.", "A U can give moments to a compound with one d electron that really has none, as it does the metal SrVO₃, and VO₂, whose ions really pair."], "caution": "Some of these results are doubtful; see the notes after them.", "values": {"magnetic_order": "antiferromagnetic", "kind_of_order_is_decided_in_this_method": true, "net_moment_μB_per_formula_unit": 0.0, "site_moments_μB": {"Ti": [0.7, -0.7]}, "list_of_orders": [{"order": "spins opposed in all of the Ti–Ti pairs at 4.00 Å and all at 6.48 Å", "energy_meV_per_magnetic_atom": -17.4}, {"order": "the ground state's order (spins opposed in all of the Ti–Ti pairs at 4.00 Å and none at 6.48 Å)", "energy_meV_per_magnetic_atom": -17.3}, {"order": "spins opposed in 3/4 of the Ti–Ti pairs at 4.00 Å and all at 6.48 Å", "energy_meV_per_magnetic_atom": -13.1}, {"order": "spins opposed in 3/4 of the Ti–Ti pairs at 4.00 Å and none at 6.48 Å", "energy_meV_per_magnetic_atom": -13.1}, {"order": "parallel spins", "energy_meV_per_magnetic_atom": 0}]}, "structure": {"origin_choice": 2, "cell": {"a": 7.994, "c": 6.478}, "sites": [["Cs", "2a", 0.75, 0.25, 0], ["Cs", "2c", 0.25, 0.25, 0.0618], ["Ti", "4e", 0, 0, 0.5], ["F", "8i", 0.25, 0.5047, 0.4389], ["F", "8j", 0.0369, 0.0369, 0.7848]], "relaxed_in": "r²SCAN+U (U = 1.4 eV on Ti)", "starting_structure": "a measured one from the Crystallography Open Database"}, "ground_state": {"method": "r²SCAN+U", "program": "dft", "energy_above_hull_meV_per_atom": 0}, "notes_on_the_results": {"notes": ["By their coarse meshes of k-points, the list's energies can be several meV off.", "Spins are opposed in all of the Ti–Ti pairs at 4.00 Å and in none at 5.65 Å. The spins form alternating (110) layers, 2.8 Å apart. The pairs that F bridges at over 140° are Ti–F–Ti at 4.00 Å (158°), all opposed.", "This is the lowest state found from 16 collinear starts. The list's distances and energies, per Ti, are from rougher runs with fewer k-points, on the structure relaxed from parallel spins. With the full k-points, and relaxed only where that promised a gain, this state lies 17.3 meV per Ti below parallel spins. Relaxing this order promised next to no gain, so its structure is the one to which the parallel start relaxed. The list leaves out further states, from −8.8 up.", "The electrons with a U may settle in several states, and this is the lowest that a search found in this cell."]}}